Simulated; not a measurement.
{"formula": "Ba2YSbO6", "space_group": "Fm-3m", "property": "point defect", "of": {"defect": "Ba vacancy"}, "method": {"name": "HSE06 supercell at one k-point, with the atoms held where r²SCAN left them after a search in PBEsol, and corrected for its size", "program": "VASP 6.6.1, with our DFT code for the band gap and the permittivities, and pydefect 0.10.1 for the correction", "known_error": "This sort of defect wasn't checked systematically, but donors' levels deeper than 0.1 eV were 0.3 eV from measured ones on average, and anion vacancies' 0.5 eV; it binds localised holes less deeply than our study in r²SCAN, by up to 2 eV in the widest gaps."}, "notes": ["VASP then ran HSE06 on four of the defect's structures and on the perfect cell, with the atoms held. Those are the states that were stable in r²SCAN or might become so, and the hybrid hasn't tested any other charge. The valence-band top is the perfect cell's highest level, moved by r²SCAN's step from its k-point to the true top, and the gap of 5.7 eV is HSE06's by our DFT code. These values leave out spin–orbit coupling, which hardly changes the ground state's gap.", "The remaining notes are on the crystal's structure and ground state.", "The gap in r²SCAN is typically 20 to 30% too narrow, by our tests."], "caution": "Some of these results are doubtful; see the notes after them.", "values": {"host_band_gap_eV": 5.72, "stable_charges": null, "transition_levels": [{"charges": "+2/0", "above_valence_band_eV": null, "below_conduction_band_eV": null}, {"charges": "0/-2", "above_valence_band_eV": null, "below_conduction_band_eV": null}]}, "structure": {"cell": {"a": 8.434}, "sites": [["Ba", "8c", 0.25, 0.25, 0.25], ["Y", "4a", 0, 0, 0], ["Sb", "4b", 0.5, 0.5, 0.5], ["O", "24e", 0.2639, 0, 0]], "relaxed_in": "r²SCAN", "starting_structure": "a calculated one from the Materials Project"}, "ground_state": {"method": "r²SCAN", "program": "our DFT code", "energy_above_hull_meV_per_atom": 0, "magnetic_order": "none"}, "notes_on_the_results": {"notes": ["Charges from +2 to −2 were calculated, in a supercell of 60 atoms whose images lie 10.3 Å apart. There, at one mean-value k-point, away from Γ, VASP relaxed 22 defect structures with PBEsol, and then, with r²SCAN, the best at each charge that the defect held. A relaxation stops, often at its first step in the second functional, once it is predicted to gain under 4 meV more in the first or 8 meV in the second, and that gain is counted. One that runs out of steps may have up to 50 meV left. The size correction (after Kumagai and Oba) uses a static permittivity of 22.", "As the Fermi level rises through the gap, the defect's charge seems to go from +2 to 0, then −2. (+2/0) isn't settled, and came out 0.15 eV above the valence-band top and 5.57 eV below the conduction-band bottom. It takes more than one electron at once, and there the charge +1 lies at most 0.15 eV higher (which is what a free hole adds to the charge of 0), so the size of any negative U isn't known. (0/−2) isn't settled: at a charge of −1, the study in r²SCAN, with self-interaction taken out, traps its hole, and the hybrid binds it less than that study does, and by under 0.6 eV if at all, on a structure from that study. Whatever that state's energy, the charges 0 and −2 cross 0.42 eV above the valence-band top and 5.30 eV below the conduction-band bottom. The charge of 0 may not be stable at all, since the state at a charge of −1 may lie lower.", "Counting from the valence-band top, the study from r²SCAN's energies, in the same gap, has (+2/0) not settled; (0/−1) not settled; (−1/−2) at 0.79 eV. That study's energy at a charge of −1 isn't plain r²SCAN's, whose self-interaction tends to spread a carrier. The trapped hole's energy is taken from its orbital, as calculated in the same structure without that carrier. Not all of that study's levels are settled.", "At a charge of −2, its 12 nearest O (at first 2.98 Å away) move about 0.15 Å outwards. At a charge of 0, its 12 nearest O (at first 2.98 Å away) move by up to 0.2 Å outwards and 0.5 Å inwards, and two O have formed a bond of 1.54 Å. At a charge of +2, its 12 nearest O (at first 2.98 Å away) move by up to 0.3 Å outwards and 0.5 Å inwards, and 4 atoms have between them formed 2 O–O bonds of 1.54 Å.", "With self-interaction taken out, the study in r²SCAN traps a hole 0.79 eV from the valence-band top, at a charge of −1. Methods can differ by half an eV or more on such a carrier, even on one structure.", "At a charge of 0 or above, the vacancy's holes can bond the anions around it in many ways. So further starting structures brought those anions together, or moved one towards the empty site. The most promising new structures, if any, were also relaxed in r²SCAN, and count where it finds them clearly lower. A still lower one isn't ruled out. That near the valence-band top, and at so high a charge, (+2/0) may not lie in the gap at all, given the error of the correction for the cell's size.", "These further numbers aren't settled. A state at a charge of −1 isn't counted, since a carrier is bound less than in r²SCAN with its self-interaction taken out. If it is counted, then by HSE06's own states, at +2, 0, −1 and −2, the metastable (−1/−2) lies 0.42 eV above the valence-band top.", "The study in r²SCAN has these doubts, which the hybrid hasn't tested. With the Fermi level at the valence-band top, Y on Ba's site and a distant vacancy of Y together cost 2.3 eV less, so there this vacancy may turn into such a pair.", "HSE06 often makes so wide a gap too narrow, by a few tenths of an eV or, in the widest, by over 2 eV, so levels may lie further from one edge or both than is given, and one just inside the true gap may be missed."]}, "run_times": {"this_property": ["Our DFT code, HSE06 single point with band energies (10 atoms, 4×4×4 k-mesh, bands at 1 k-point): 16 s on 16 vCPUs (AMD EPYC).", "Our DFT code, r²SCAN single point with band energies (10 atoms, 5×5×5 k-mesh, bands at 4 k-points): 8 s on 4 vCPUs (Intel Xeon).", "Our DFT code, r²SCAN DFPT Γ-point phonons, permittivity and Born charges with their ground state (10 atoms, 4×4×4 k-mesh, further k-points of its own for the field's response): 40 s on 4 vCPUs (AMD EPYC).", "pydefect, finite-size charge corrections, 28 runs: 2 to 6 s each on 4 vCPUs, summing to 76 s.", "Its runs, timed or not, include those on the perfect crystal, and the semilocal search for the defect's structures."]}}